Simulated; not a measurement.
{"formula": "Mg2Ag2Bi", "space_group": "P4/mbm", "property": "plasma frequency and Fermi velocity", "method": {"name": "r²SCAN", "program": "The DFT code and BoltzTraP2 26.3.1", "known_error": "In our tests on 28 metals, its plasma frequencies missed the measured ones by 13% in the median and were mostly too high, most of all in the magnets Fe and FeSn, at 1.7 and 2.6 times the measured."}, "notes": ["BoltzTraP2 interpolated the bands from 655 irreducible k-points. The sums over the Fermi surface are at 300 K, without spin–orbit coupling. The plasma frequency is Drude's, unscreened. All electrons are taken to have one mean free path λ, which isn't calculated. Correlations that make electrons heavier are left out."], "structure": {"cell": {"a": 8.031, "c": 3.279}, "sites": [["Mg", "4g", 0.1654, 0.6654, 0], ["Ag", "4h", 0.3742, 0.8742, 0.5], ["Bi", "2b", 0, 0, 0.5]], "relaxed_in": "r²SCAN", "starting_structure": "a calculated one from the Alexandria database"}, "values": {"plasma_frequency_eV": 6.92, "rms_fermi_velocity_1e5_m_per_s": 9.81, "resistivity_times_mean_free_path_1e-16_ohm_m2": 10.9, "lowest_plasma_frequency_eV": 6.55, "highest_plasma_frequency_eV": 7.61, "resistivity_times_mean_free_path_along_best_axis_1e-16_ohm_m2": 9.61, "resistivity_times_mean_free_path_along_worst_axis_1e-16_ohm_m2": 11.7}, "ground_state": {"method": "r²SCAN", "program": "dft", "energy_above_hull_meV_per_atom": 131, "magnetic_order": "none"}, "notes_on_the_results": {"notes": ["The plasma frequency is 6.55 eV in the ab plane and 7.61 along c, with a root mean square of 6.92. On their own k-mesh, these sums have 0.40 states per eV and atom at the Fermi level.", "The resistivity times λ is 11.7 × 10⁻¹⁶ Ω m² in the ab plane and 9.61 along c, with a harmonic mean of 10.9."]}, "run_times": {"this_property": ["r²SCAN single point with band energies (10 atoms, 216 k-points, bands at 48 k-points): 18 s on 4 vCPUs (AMD EPYC).", "r²SCAN single point with band energies, 6 runs (10 atoms, 216 k-points): from 8 s (bands at 110 k-points) to 35 s (bands at 655 k-points) on 16 vCPUs, summing to 1.8 min.", "BoltzTraP2, band interpolation and Boltzmann transport, 4 runs (10 atoms): from 14 s (5 bands, 48 irreducible k-points) to 17 s (6 bands, 265 irreducible k-points) on 4 vCPUs (Intel Xeon), summing to 61 s.", "Together these used 34 vCPU-minutes."]}}